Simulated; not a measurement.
{"formula": "Ba5Ag2Sn", "space_group": "I4/mcm", "property": "Mössbauer parameters", "of": {"nucleus": "119Sn"}, "method": {"name": "r²SCAN", "program": "dft", "known_error": "In our tests its isomer shifts missed 27 measured ones by 0.12 mm/s on average, and its splittings were typically a quarter off, and too large for tin(II)."}, "notes": ["The parameters are for atoms at rest. Velocities are for the γ ray of 23.87 keV. The splitting has the sign of eQVzz, for the excited level's tabulated quadrupole moment Q of −132 mb (Stone, IAEA, INDC(NDS)-0833, 2021).", "The isomer shift is against CaSnO₃ or SnO₂, from the density at the nucleus by a straight line that is fitted to the measured shifts of 27 sites. How well it ranks similar crystals hasn't been tested.", "Spin–orbit coupling is left out, which can move the gradients at and beside Sn. In our tests it moved some heavy elements' by next to nothing, and Bi's in Bi₂Se₃ by over half."], "values": {"sites": {"Sn": {"isomer_shift_mm_per_s": 1.9, "quadrupole_splitting_mm_per_s": -0.06, "Vzz_1e21_V_per_m2": 0.67, "asymmetry": 0, "Vzz_axis": "along c"}}}, "structure": {"cell": {"a": 9.062, "c": 16.022}, "sites": [["Ba", "4c", 0, 0, 0], ["Ba", "16l", 0.1741, 0.6741, 0.1447], ["Ag", "8h", 0.3875, 0.8875, 0], ["Sn", "4a", 0, 0, 0.25]], "relaxed_in": "r²SCAN", "starting_structure": "a calculated one from the Alexandria database"}, "ground_state": {"method": "r²SCAN", "program": "dft", "energy_above_hull_meV_per_atom": 33, "magnetic_order": "none"}, "notes_on_the_results": {"notes": ["By Löwdin's projections, Sn's valence shell holds 1.42 s and 3.25 p electrons, of which the p orbital along the axis of Vzz holds 1.09 electrons, and the two across it 1.08 each on average. These counts move charge from anions to cations, so they compare only between sites with like neighbours, and to about 0.03 electron. In our tests an imbalance of under 0.2 electron followed the gradient poorly. In a few test crystals an s electron was worth about +3.6 mm/s of shift, and a p electron −0.4."]}, "run_times": {"this_property": ["r²SCAN single point with electric field gradients, 2 runs (16 atoms): 20 s (147 k-points) and 27 s (288 k-points) on 16 vCPUs (Intel Xeon).", "r²SCAN single point (16 atoms, 147 k-points): 18 s on 16 vCPUs (AMD EPYC).", "Together these used 17 vCPU-minutes."]}}